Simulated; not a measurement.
{"formula": "Sr8Bi4OF2", "space_group": "I4/mmm", "property": "surface energy and band edges", "of": {"face": "(1 0 3)", "termination": "half a plane of SrO, with Sr at 0.09 Å beneath it as cut"}, "method": {"name": "r²SCAN+rVV10 on a slab, with HSE06 for the band edges that are marked so", "program": "dft", "known_error": "In our tests on ten faces, ionisation energies were on average 0.4 eV off in HSE06 and 0.8 in r²SCAN, and up to 1.1 and 1.7 too low (MgO), and seven faces' affinities 0.3 and 0.4 eV off on average, and up to 0.9 and 1.2; the surface energy is untested."}, "notes": ["The band edges are the crystal's own, and leave out the face's states in the gap.", "The cut leaves half of one plane on each side, and a face that ends in a whole plane can have very different values.", "The slab is bare and stoichiometric. A learned potential (PET-OMat) chose its cut and starting positions, from which r²SCAN+rVV10 relaxed it, with its middle held. A reconstruction may have been missed.", "The remaining notes are on the crystal's structure and ground state.", "Without spin–orbit coupling, the gap in r²SCAN+rVV10 of a compound of Pb, Bi or Po can be far wider than the real one, as it is in PbTe and Bi₂Te₃.", "With spin–orbit coupling a gap in r²SCAN+rVV10 is usually too narrow, so it needn't be nearer the real one than the gap without."], "values": {"surface_energy_J_per_m2": 0.79, "ionisation_energy_eV": 2.39, "electron_affinity_eV": 1.15, "ionisation_energy_hse06_eV": 2.43, "electron_affinity_hse06_eV": 1.0, "gap_at_face_eV": 0.59, "filled_surface_states_above_valence_top_eV": 0.21, "empty_surface_states_below_conduction_bottom_eV": 0.44, "tensile_surface_stress_averaged_over_directions_N_per_m": 0.1, "outer_atoms_move_out_from_slab_middle_A": {"Sr": 0.06, "O": -0.26}}, "structure": {"cell": {"a": 4.954, "c": 36.17}, "sites": [["Sr", "4c", 0, 0.5, 0], ["Sr", "4d", 0, 0.5, 0.25], ["Sr", "4e", 0, 0, 0.0823], ["Sr", "4e", 0, 0, 0.34], ["Bi", "4e", 0, 0, 0.1778], ["Bi", "4e", 0, 0, 0.4328], ["O", "2a", 0, 0, 0], ["F", "4e", 0, 0, 0.2711]], "relaxed_in": "r²SCAN+rVV10", "starting_structure": "a calculated one, made by putting other elements into a structure from the Materials Project or the Crystallography Open Database and relaxing it with the learned potential PET-OMat", "slab": {"atoms": 150, "thickness_A": 22.9, "surface_cell": {"a": 4.95, "b": 39.1, "gamma": 90.0}}}, "ground_state": {"method": "r²SCAN+rVV10", "program": "dft", "energy_above_hull_meV_per_atom": 18, "magnetic_order": "none"}, "notes_on_the_results": {"notes": ["The cut breaks 12.4 Sr–Bi (3.47 to 3.60 Å), 4.1 Sr–F (2.49 to 2.59 Å) and 2.1 Sr–O (2.48 to 2.98 Å) bonds per nm², for the two new faces together.", "The values leave out spin–orbit coupling, which takes the crystal's gap from 1.24 to 0.73 eV, and can move both band edges.", "Another cut of this face gives 0.79 J/m², as the mean of its two sides."]}, "run_times": {"this_property": ["The learned potential PET-OMat, first guess at the structure, which DFT may not use (15 atoms): 14 s on 4 vCPUs (AMD EPYC).", "The learned potential PET-OMat, screening and relaxations of candidate slabs, 4 runs: from 1.8 min (at most 128 atoms, 1 face) to 11 min (at most 128 atoms, 13 faces) on 16 vCPUs, summing to 17 min.", "r²SCAN+rVV10 single point, 22 runs: from 12 s (30 atoms, 36 k-points, cell with vacuum) to 11 min (75 atoms, 33 k-points, cell with vacuum) on 16 vCPUs, summing to 53 min.", "r²SCAN+rVV10 single point, 8 runs (15 atoms): from 36 s (50 k-points) to 4.6 min (96 k-points) on 4 vCPUs (Intel Xeon), summing to 15 min.", "r²SCAN+rVV10 relaxation in a fixed cell, 10 runs (cell with vacuum): from 7 s (15 atoms, 16 k-points, 6 steps) to 7.2 min (150 atoms, 5 k-points, 5 steps) on 16 vCPUs, summing to 30 min.", "r²SCAN+rVV10 single point with band energies, 5 runs (cell with vacuum): from 51 s (30 atoms, 36 k-points, bands at 17 k-points) to 29 min (150 atoms, 6 k-points, bands at 13 k-points) on 16 vCPUs, summing to 50 min.", "r²SCAN+rVV10 single point with band energies, 2 runs (15 atoms, bands at 1 k-point): 18 s (25 k-points) and 22 s (49 k-points) on 4 vCPUs (Intel Xeon).", "HSE06 single point with band energies (15 atoms, 49 k-points, bands at 3 k-points): 51 s on 16 vCPUs (AMD EPYC).", "HSE06 single point, 5 runs (cell with vacuum): from 38 s (15 atoms, 16 k-points) to 27 min (90 atoms, 4 k-points) on 16 vCPUs, summing to 56 min.", "Together these used 56 vCPU-hours.", "These runs were for 5 cuts of its faces together."]}}